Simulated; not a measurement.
{"material": "amorphous Si₀.₉Al₀.₁O₁.₉₅ on 4H-SiC", "family": "amorphous insulators on GaN and silicon carbide", "design": {"channel": "4H-SiC", "host": "Si", "guest": "Al", "share": 0.1, "nitrogen": 0}, "what": "one periodic stack of amorphous Si₀.₉Al₀.₁O₁.₉₅ and 4H-SiC(0001), with two interfaces", "formula": "Al4C120H24O84Si153", "method": "Quenched from the melt with the learned potential PET-MAD, and partly relaxed in r²SCAN with the channel's inner planes held. The barriers use this stack's line-up, HSE06 edges for the channel, and dielectric-dependent PBE0 edges for the vibrating glass. The channel is two mirrored halves, whose backs are capped with hydrogen and face each other across a gap.", "check_against_measurements": {"summary": "Barriers for holes were compared with 18 photoemission values from three groups, mostly of simple oxides on GaN. A change of insulator within one group's values was 0.63 eV off, against 1.03 eV for predicting no change, but among the metal oxides alone it was hardly better than predicting no change. Barriers for electrons failed the same check (1.6 eV off, no better than no change), and oxynitrides, the interface's own dipole and the other properties are unchecked.", "properties": {"barrier for holes": {"bar": "missed, with an error in a change of 0.63 eV, where 0.5 was allowed and predicting no change gives 1.03", "least_change_taken_as_resolved": "0.65 eV"}}, "failed": {"barrier for electrons": "an error in a change of 1.63 eV, against a bar of 0.50 and 1.60 for predicting no change"}}, "known_limit": "Against 12 measured cases on GaN and SiC, ten of this method's conduction edges were within about 0.8 eV, as often high as low. MgO's was about 3 eV too low, and that of an oxide of Al and Ti 1.5 eV too high. So a change in the barrier for electrons between insulators was no better than predicting none.", "caveats": ["By our own rule, a cell is partly crystallised if its cations' strongest Bragg peak is over half a perfect crystal's. Glassy ones have 0.15 to 0.4 of it, and some lie between.", "The hybrid's gaps of these glasses can miss those of real films by about 2 eV either way. Silica's is 9.9 eV against a measured 8.9 (Afanas'ev and Stesmans, 2000), and MgO's barriers on GaN are 2.3 eV for holes and 0.1 for electrons, against a measured 1.2 and 2.8 (Supardan and colleagues, 2019)."], "against_photoemission": "This very pair wasn't compared. In the check's SiO₂ on 4H-SiC, the insulator's conduction edge over the channel's valence edge is 0.13 eV above one group's measured value, and the barrier for holes is 0.88 eV above one group's measured value. This design may miss by another amount.", "quench_ps": 13.8, "partly_crystallised": false, "strongest_bragg_peak_of_the_cations": 0.24, "barriers_ev": {"electrons": 3.385, "holes": 2.798}, "r2scan_gap_at_one_k_point_ev": 2.01, "largest_force_left_ev_angstrom": 0.036, "structure_from_learned_potential": {"lattice_angstrom": [[9.228, 5.328, 0.0], [-9.228, 5.328, 0.0], [0.0, 0.0, 46.202]], "sites_fractional": [["Si", 0.0018, 0.5065, 0.5941], ["Si", 0.1664, 0.8352, 0.593], ["Si", 0.0004, 0.004, 0.5931], ["Si", 0.1745, 0.3412, 0.5977], ["Si", 0.3363, 0.6753, 0.5917], ["Si", 0.3335, 0.169, 0.5912], ["Si", 0.5016, 0.5031, 0.5915], ["Si", 0.6725, 0.8418, 0.5935], ["Si", 0.5053, 0.0084, 0.5938], ["Si", 0.6642, 0.3374, 0.5939], ["Si", 0.8367, 0.6711, 0.5933], ["Si", 0.8375, 0.17, 0.5935], ["C", 0.1668, 0.6699, 0.5788], ["C", 0.3346, 0.0012, 0.5801], ["C", 0.167, 0.172, 0.5806], ["C", 0.3348, 0.5048, 0.5802], ["C", 0.5058, 0.8414, 0.5797], ["C", 0.5008, 0.3357, 0.5779], ["C", 0.6695, 0.6721, 0.5806], ["C", 0.836, 0.0047, 0.5784], ["C", 0.6713, 0.1739, 0.5804], ["C", 0.8326, 0.5018, 0.5801], ["C", 0.0016, 0.838, 0.5793], ["C", 0.0057, 0.3394, 0.5823], ["Si", 0.1661, 0.6669, 0.5384], ["Si", 0.3333, 0.9996, 0.5387], ["Si", 0.1662, 0.1681, 0.5392], ["Si", 0.3326, 0.4999, 0.539], ["Si", 0.5015, 0.8352, 0.5387], ["Si", 0.5005, 0.3337, 0.5379], ["Si", 0.6675, 0.6679, 0.5389], ["Si", 0.8336, 0.0006, 0.5383], ["Si", 0.6676, 0.1681, 0.539], ["Si", 0.8329, 0.4998, 0.539], ["Si", 0.0002, 0.8342, 0.5386], ["Si", 0.0016, 0.3346, 0.5398], ["C", 0.1667, 0.5, 0.5251], ["C", 0.3333, 0.8333, 0.5251], ["C", 0.1667, 1.0, 0.5251], ["C", 0.3333, 0.3333, 0.5251], ["C", 0.5, 0.6667, 0.5251], ["C", 0.5, 0.1667, 0.5251], ["C", 0.6667, 0.5, 0.5251], ["C", 0.8333, 0.8333, 0.5251], ["C", 0.6667, 1.0, 0.5251], ["C", 0.8333, 0.3333, 0.5251], ["C", 0.0, 0.6667, 0.5251], ["C", 0.0, 0.1667, 0.5251], ["Si", 0.1667, 0.5, 0.4841], ["Si", 0.3333, 0.8333, 0.4841], ["Si", 0.1667, 1.0, 0.4841], ["Si", 0.3333, 0.3333, 0.4841], ["Si", 0.5, 0.6667, 0.4841], ["Si", 0.5, 0.1667, 0.4841], ["Si", 0.6667, 0.5, 0.4841], ["Si", 0.8333, 0.8333, 0.4841], ["Si", 0.6667, 1.0, 0.4841], ["Si", 0.8333, 0.3333, 0.4841], ["Si", 0.0, 0.6667, 0.4841], ["Si", 0.0, 0.1667, 0.4841], ["C", 0.1667, 0.6667, 0.4705], ["C", 0.3333, 0.0, 0.4705], ["C", 0.1667, 0.1667, 0.4705], ["C", 0.3333, 0.5, 0.4705], ["C", 0.5, 0.8333, 0.4705], ["C", 0.5, 0.3333, 0.4705], ["C", 0.6667, 0.6667, 0.4705], ["C", 0.8333, 0.0, 0.4705], ["C", 0.6667, 0.1667, 0.4705], ["C", 0.8333, 0.5, 0.4705], ["C", 0.0, 0.8333, 0.4705], ["C", 0.0, 0.3333, 0.4705], ["Si", 0.1667, 0.6667, 0.4296], ["Si", 0.3333, 0.0, 0.4296], ["Si", 0.1667, 0.1667, 0.4296], ["Si", 0.3333, 0.5, 0.4296], ["Si", 0.5, 0.8333, 0.4296], ["Si", 0.5, 0.3333, 0.4296], ["Si", 0.6667, 0.6667, 0.4296], ["Si", 0.8333, 0.0, 0.4296], ["Si", 0.6667, 0.1667, 0.4296], ["Si", 0.8333, 0.5, 0.4296], ["Si", 0.0, 0.8333, 0.4296], ["Si", 0.0, 0.3333, 0.4296], ["C", 1.0, 0.5, 0.4161], ["C", 0.1667, 0.8333, 0.4161], ["C", 0.0, 0.0, 0.4161], ["C", 0.1667, 0.3333, 0.4161], ["C", 0.3333, 0.6667, 0.4161], ["C", 0.3333, 0.1667, 0.4161], ["C", 0.5, 0.5, 0.4161], ["C", 0.6667, 0.8333, 0.4161], ["C", 0.5, 1.0, 0.4161], ["C", 0.6667, 0.3333, 0.4161], ["C", 0.8333, 0.6667, 0.4161], ["C", 0.8333, 0.1667, 0.4161], ["Si", 1.0, 0.5, 0.3752], ["Si", 0.1667, 0.8333, 0.3752], ["Si", 0.0, 0.0, 0.3752], ["Si", 0.1667, 0.3333, 0.3752], ["Si", 0.3333, 0.6667, 0.3752], ["Si", 0.3333, 0.1667, 0.3752], ["Si", 0.5, 0.5, 0.3752], ["Si", 0.6667, 0.8333, 0.3752], ["Si", 0.5, 1.0, 0.3752], ["Si", 0.6667, 0.3333, 0.3752], ["Si", 0.8333, 0.6667, 0.3752], ["Si", 0.8333, 0.1667, 0.3752], ["C", 0.1667, 0.6667, 0.3615], ["C", 0.3333, 0.0, 0.3615], ["C", 0.1667, 0.1667, 0.3615], ["C", 0.3333, 0.5, 0.3615], ["C", 0.5, 0.8333, 0.3615], ["C", 0.5, 0.3333, 0.3615], ["C", 0.6667, 0.6667, 0.3615], ["C", 0.8333, 0.0, 0.3615], ["C", 0.6667, 0.1667, 0.3615], ["C", 0.8333, 0.5, 0.3615], ["C", 0.0, 0.8333, 0.3615], ["C", 0.0, 0.3333, 0.3615], ["H", 0.1667, 0.6667, 0.3383], ["H", 0.3333, 0.0, 0.3383], ["H", 0.1667, 0.1667, 0.3383], ["H", 0.3333, 0.5, 0.3383], ["H", 0.5, 0.8333, 0.3383], ["H", 0.5, 0.3333, 0.3383], ["H", 0.6667, 0.6667, 0.3383], ["H", 0.8333, 0.0, 0.3383], ["H", 0.6667, 0.1667, 0.3383], ["H", 0.8333, 0.5, 0.3383], ["H", 0.0, 0.8333, 0.3383], ["H", 0.0, 0.3333, 0.3383], ["Si", 0.0013, 0.4972, 0.9993], ["Si", 0.1603, 0.8317, 0.0013], ["Si", 0.9931, 0.9963, 0.0002], ["Si", 0.1705, 0.3289, 0.9999], ["Si", 0.3252, 0.66, 0.9987], ["Si", 0.3367, 0.1678, 0.0004], ["Si", 0.5004, 0.5016, 0.0013], ["Si", 0.6663, 0.8357, 0.0018], ["Si", 0.4982, 0.9992, 0.0013], ["Si", 0.666, 0.3275, 0.0009], ["Si", 0.8254, 0.6603, 0.9993], ["Si", 0.8326, 0.1627, 0.0006], ["C", 0.1641, 0.6655, 0.0136], ["C", 0.331, 0.9995, 0.0137], ["C", 0.1661, 0.1606, 0.013], ["C", 0.3331, 0.4991, 0.0137], ["C", 0.494, 0.8288, 0.0125], ["C", 0.5009, 0.3342, 0.014], ["C", 0.6646, 0.6664, 0.0139], ["C", 0.8322, 0.9994, 0.0156], ["C", 0.6669, 0.1636, 0.0146], ["C", 0.8329, 0.4969, 0.0124], ["C", 0.9917, 0.8286, 0.0133], ["C", 0.0018, 0.3307, 0.0127], ["Si", 0.1663, 0.6663, 0.0545], ["Si", 0.3328, 0.0003, 0.0548], ["Si", 0.1666, 0.1653, 0.0544], ["Si", 0.3333, 0.5002, 0.0546], ["Si", 0.4985, 0.8323, 0.0543], ["Si", 0.4999, 0.3334, 0.0549], ["Si", 0.6665, 0.6667, 0.0549], ["Si", 0.8334, 0.0002, 0.0554], ["Si", 0.6671, 0.1662, 0.055], ["Si", 0.8337, 0.4997, 0.0541], ["Si", 0.9978, 0.8323, 0.0545], ["Si", 0.0004, 0.3329, 0.0541], ["C", 0.1667, 0.5, 0.068], ["C", 0.3333, 0.8333, 0.068], ["C", 0.1667, 1.0, 0.068], ["C", 0.3333, 0.3333, 0.068], ["C", 0.5, 0.6667, 0.068], ["C", 0.5, 0.1667, 0.068], ["C", 0.6667, 0.5, 0.068], ["C", 0.8333, 0.8333, 0.068], ["C", 0.6667, 1.0, 0.068], ["C", 0.8333, 0.3333, 0.068], ["C", 0.0, 0.6667, 0.068], ["C", 0.0, 0.1667, 0.068], ["Si", 0.1667, 0.5, 0.109], ["Si", 0.3333, 0.8333, 0.109], ["Si", 0.1667, 1.0, 0.109], ["Si", 0.3333, 0.3333, 0.109], ["Si", 0.5, 0.6667, 0.109], ["Si", 0.5, 0.1667, 0.109], ["Si", 0.6667, 0.5, 0.109], ["Si", 0.8333, 0.8333, 0.109], ["Si", 0.6667, 1.0, 0.109], ["Si", 0.8333, 0.3333, 0.109], ["Si", 0.0, 0.6667, 0.109], ["Si", 0.0, 0.1667, 0.109], ["C", 0.1667, 0.6667, 0.1226], ["C", 0.3333, 0.0, 0.1226], ["C", 0.1667, 0.1667, 0.1226], ["C", 0.3333, 0.5, 0.1226], ["C", 0.5, 0.8333, 0.1226], ["C", 0.5, 0.3333, 0.1226], ["C", 0.6667, 0.6667, 0.1226], ["C", 0.8333, 0.0, 0.1226], ["C", 0.6667, 0.1667, 0.1226], ["C", 0.8333, 0.5, 0.1226], ["C", 0.0, 0.8333, 0.1226], ["C", 0.0, 0.3333, 0.1226], ["Si", 0.1667, 0.6667, 0.1635], ["Si", 0.3333, 0.0, 0.1635], ["Si", 0.1667, 0.1667, 0.1635], ["Si", 0.3333, 0.5, 0.1635], ["Si", 0.5, 0.8333, 0.1635], ["Si", 0.5, 0.3333, 0.1635], ["Si", 0.6667, 0.6667, 0.1635], ["Si", 0.8333, 0.0, 0.1635], ["Si", 0.6667, 0.1667, 0.1635], ["Si", 0.8333, 0.5, 0.1635], ["Si", 0.0, 0.8333, 0.1635], ["Si", 0.0, 0.3333, 0.1635], ["C", 1.0, 0.5, 0.177], ["C", 0.1667, 0.8333, 0.177], ["C", 0.0, 0.0, 0.177], ["C", 0.1667, 0.3333, 0.177], ["C", 0.3333, 0.6667, 0.177], ["C", 0.3333, 0.1667, 0.177], ["C", 0.5, 0.5, 0.177], ["C", 0.6667, 0.8333, 0.177], ["C", 0.5, 1.0, 0.177], ["C", 0.6667, 0.3333, 0.177], ["C", 0.8333, 0.6667, 0.177], ["C", 0.8333, 0.1667, 0.177], ["Si", 1.0, 0.5, 0.218], ["Si", 0.1667, 0.8333, 0.218], ["Si", 0.0, 0.0, 0.218], ["Si", 0.1667, 0.3333, 0.218], ["Si", 0.3333, 0.6667, 0.218], ["Si", 0.3333, 0.1667, 0.218], ["Si", 0.5, 0.5, 0.218], ["Si", 0.6667, 0.8333, 0.218], ["Si", 0.5, 1.0, 0.218], ["Si", 0.6667, 0.3333, 0.218], ["Si", 0.8333, 0.6667, 0.218], ["Si", 0.8333, 0.1667, 0.218], ["C", 0.1667, 0.6667, 0.2316], ["C", 0.3333, 0.0, 0.2316], ["C", 0.1667, 0.1667, 0.2316], ["C", 0.3333, 0.5, 0.2316], ["C", 0.5, 0.8333, 0.2316], ["C", 0.5, 0.3333, 0.2316], ["C", 0.6667, 0.6667, 0.2316], ["C", 0.8333, 0.0, 0.2316], ["C", 0.6667, 0.1667, 0.2316], ["C", 0.8333, 0.5, 0.2316], ["C", 0.0, 0.8333, 0.2316], ["C", 0.0, 0.3333, 0.2316], ["H", 0.1667, 0.6667, 0.2548], ["H", 0.3333, 0.0, 0.2548], ["H", 0.1667, 0.1667, 0.2548], ["H", 0.3333, 0.5, 0.2548], ["H", 0.5, 0.8333, 0.2548], ["H", 0.5, 0.3333, 0.2548], ["H", 0.6667, 0.6667, 0.2548], ["H", 0.8333, 0.0, 0.2548], ["H", 0.6667, 0.1667, 0.2548], ["H", 0.8333, 0.5, 0.2548], ["H", 0.0, 0.8333, 0.2548], ["H", 0.0, 0.3333, 0.2548], ["O", 0.8397, 0.1495, 0.6288], ["O", 0.6993, 0.4877, 0.7587], ["O", 0.3676, 0.9813, 0.7493], ["Si", 0.3754, 0.7089, 0.6597], ["O", 0.7309, 0.3536, 0.8766], ["O", 0.8524, 0.3221, 0.8289], ["Si", 0.4816, 0.3316, 0.6392], ["Si", 0.5155, 0.1627, 0.9494], ["O", 0.8525, 0.1776, 0.7251], ["Si", 0.8422, 0.0083, 0.6425], ["O", 0.9926, 0.6866, 0.6762], ["O", 0.7916, 0.6381, 0.9641], ["Si", 0.657, 0.5782, 0.9412], ["Si", 0.7556, 0.055, 0.7008], ["O", 0.2979, 0.6346, 0.9635], ["O", 0.3498, 0.0559, 0.8107], ["O", 0.1366, 0.1325, 0.8207], ["Si", 0.4364, 0.767, 0.874], ["O", 0.5655, 0.31, 0.7152], ["Si", 0.7404, 0.6432, 0.7449], ["O", 0.3467, 0.1847, 0.6264], ["O", 0.4287, 0.0977, 0.6759], ["O", 0.3876, 0.8078, 0.8448], ["Al", 0.3447, 0.3395, 0.9457], ["O", 0.0351, 0.7306, 0.8612], ["Si", 0.7281, 0.8317, 0.8967], ["O", 0.495, 0.0193, 0.9664], ["O", 0.6829, 0.8551, 0.9668], ["O", 0.6962, 0.8652, 0.6291], ["O", 0.0353, 0.8478, 0.9145], ["O", 0.0932, 0.8618, 0.8115], ["Si", 0.153, 0.5607, 0.9416], ["O", 0.4254, 0.5958, 0.6677], ["Si", 0.5986, 0.3232, 0.7498], ["O", 0.4631, 0.2463, 0.7705], ["O", 0.1266, 0.8628, 0.7212], ["O", 0.3409, 0.595, 0.8817], ["O", 0.48, 0.8704, 0.6709], ["O", 0.6416, 0.9072, 0.7172], ["O", 0.0276, 0.5825, 0.8125], ["O", 0.6057, 0.6497, 0.73], ["O", 0.5178, 0.0328, 0.6285], ["O", 0.146, 0.8188, 0.6284], ["O", 0.6501, 0.3023, 0.9658], ["O", 0.5797, 0.5706, 0.8105], ["Si", 0.1575, 0.8375, 0.9323], ["Si", 0.9893, 0.4128, 0.8078], ["Si", 0.1865, 0.0304, 0.8031], ["O", 0.2802, 0.1397, 0.7172], ["O", 0.8361, 0.6809, 0.8246], ["O", 0.8281, 0.1405, 0.9652], ["Si", 0.1899, 0.2966, 0.8335], ["O", 0.8001, 0.9777, 0.9173], ["Al", 0.2833, 0.4168, 0.6671], ["O", 0.3742, 0.194, 0.9627], ["O", 0.0011, 0.5324, 0.6293], ["O", 0.1524, 0.3154, 0.8673], ["O", 0.3631, 0.3645, 0.8331], ["O", 0.1373, 0.4424, 0.9183], ["O", 0.3394, 0.6988, 0.6259], ["O", 0.0771, 0.5905, 0.7219], ["Si", 0.5343, 0.7544, 0.7335], ["Si", 0.6844, 0.4625, 0.8897], ["O", 0.1941, 0.3519, 0.633], ["O", 0.4128, 0.3295, 0.6725], ["Si", 0.8225, 0.9955, 0.9515], ["O", 0.4384, 0.8721, 0.9005], ["O", 0.4997, 0.4813, 0.6266], ["O", 0.5908, 0.496, 0.8666], ["O", 0.7839, 0.0664, 0.7768], ["Al", 0.4655, 0.0837, 0.779], ["O", 0.3571, 0.0292, 0.8685], ["Si", 0.7311, 0.7195, 0.8055], ["O", 0.8648, 0.6691, 0.7226], ["Si", 0.416, 0.0116, 0.8984], ["O", 0.3304, 0.3686, 0.9105], ["O", 0.6596, 0.6994, 0.9208], ["O", 0.5349, 0.9885, 0.7999], ["O", 0.9673, 0.9961, 0.9649], ["O", 0.015, 0.4962, 0.9641], ["O", 0.6126, 0.1078, 0.8495], ["Si", 0.0025, 0.6775, 0.6423], ["O", 0.1205, 0.3806, 0.8156], ["O", 0.849, 0.0181, 0.6774], ["O", 0.547, 0.1566, 0.9158], ["O", 0.7941, 0.7511, 0.7726], ["O", 0.6327, 0.3352, 0.6301], ["Si", 0.2347, 0.003, 0.7398], ["O", 0.6787, 0.1241, 0.6809], ["Si", 0.9462, 0.756, 0.8864], ["Si", 0.2411, 0.4304, 0.8931], ["O", 0.6051, 0.4316, 0.9221], ["O", 0.3636, 0.669, 0.7252], ["O", 0.2255, 0.6614, 0.6767], ["O", 0.1555, 0.6908, 0.9236], ["O", 0.6708, 0.2191, 0.7579], ["O", 0.6057, 0.8085, 0.8745], ["Si", 0.0197, 0.7002, 0.7107], ["O", 0.6087, 0.3391, 0.8266], ["O", 0.142, 0.8356, 0.967], ["O", 0.3024, 0.9849, 0.9251], ["O", 0.1647, 0.0356, 0.7684], ["O", 0.5059, 0.5003, 0.964], ["Si", 0.2105, 0.5758, 0.707], ["O", 0.7042, 0.8543, 0.8134], ["O", 0.1857, 0.4173, 0.698], ["O", 0.982, 0.0042, 0.6288], ["O", 0.5463, 0.7985, 0.7673], ["O", 0.9429, 0.354, 0.7743], ["O", 0.2009, 0.3252, 0.9659], ["Al", 0.435, 0.9886, 0.837], ["Si", 0.5277, 0.0343, 0.6634], ["Si", 0.4195, 0.2132, 0.6969], ["O", 0.8557, 0.8342, 0.8775], ["Si", 0.0002, 0.7081, 0.8264], ["O", 0.8342, 0.6007, 0.9003], ["Si", 0.7, 0.2766, 0.8448], ["Si", 0.5361, 0.4398, 0.8332], ["O", 0.8581, 0.6742, 0.6285], ["Si", 0.6414, 0.926, 0.7901], ["Si", 0.821, 0.2084, 0.758]]}, "structure_after_r2scan": {"lattice_angstrom": [[9.228, 5.328, 0.0], [-9.228, 5.328, 0.0], [0.0, 0.0, 46.202]], "sites_fractional": [["Si", 0.0012, 0.5047, 0.5938], ["Si", 0.1656, 0.8332, 0.5929], ["Si", 0.0001, 0.002, 0.5927], ["Si", 0.1738, 0.3392, 0.5973], ["Si", 0.336, 0.6735, 0.5916], ["Si", 0.3332, 0.1676, 0.5911], ["Si", 0.5012, 0.5014, 0.5914], ["Si", 0.6717, 0.8395, 0.5931], ["Si", 0.505, 0.0063, 0.5938], ["Si", 0.6643, 0.3358, 0.5935], ["Si", 0.8363, 0.6695, 0.593], ["Si", 0.837, 0.1679, 0.5934], ["C", 0.167, 0.6684, 0.5787], ["C", 0.3344, 0.9999, 0.5802], ["C", 0.1669, 0.1702, 0.5804], ["C", 0.3349, 0.5038, 0.5801], ["C", 0.505, 0.8396, 0.5797], ["C", 0.5005, 0.3344, 0.5777], ["C", 0.669, 0.6702, 0.5804], ["C", 0.8356, 0.0031, 0.5782], ["C", 0.6709, 0.172, 0.5804], ["C", 0.8323, 0.5003, 0.5798], ["C", 0.0014, 0.8366, 0.5791], ["C", 0.0047, 0.3375, 0.5821], ["Si", 0.1662, 0.6667, 0.5385], ["Si", 0.3332, 0.9992, 0.5389], ["Si", 0.1662, 0.1677, 0.5392], ["Si", 0.3327, 0.4998, 0.539], ["Si", 0.5014, 0.835, 0.5388], ["Si", 0.5004, 0.3334, 0.5379], ["Si", 0.6674, 0.6675, 0.5389], ["Si", 0.8335, 0.0003, 0.5383], ["Si", 0.6677, 0.1679, 0.5391], ["Si", 0.8327, 0.4994, 0.5389], ["Si", 0.0001, 0.834, 0.5386], ["Si", 0.0014, 0.3342, 0.5398], ["C", 0.1667, 0.5, 0.5251], ["C", 0.3333, 0.8333, 0.5251], ["C", 0.1667, 1.0, 0.5251], ["C", 0.3333, 0.3333, 0.5251], ["C", 0.5, 0.6667, 0.5251], ["C", 0.5, 0.1667, 0.5251], ["C", 0.6667, 0.5, 0.5251], ["C", 0.8333, 0.8333, 0.5251], ["C", 0.6667, 1.0, 0.5251], ["C", 0.8333, 0.3333, 0.5251], ["C", 0.0, 0.6667, 0.5251], ["C", 0.0, 0.1667, 0.5251], ["Si", 0.1667, 0.5, 0.4841], ["Si", 0.3333, 0.8333, 0.4841], ["Si", 0.1667, 1.0, 0.4841], ["Si", 0.3333, 0.3333, 0.4841], ["Si", 0.5, 0.6667, 0.4841], ["Si", 0.5, 0.1667, 0.4841], ["Si", 0.6667, 0.5, 0.4841], ["Si", 0.8333, 0.8333, 0.4841], ["Si", 0.6667, 1.0, 0.4841], ["Si", 0.8333, 0.3333, 0.4841], ["Si", 0.0, 0.6667, 0.4841], ["Si", 0.0, 0.1667, 0.4841], ["C", 0.1667, 0.6667, 0.4705], ["C", 0.3333, 0.0, 0.4705], ["C", 0.1667, 0.1667, 0.4705], ["C", 0.3333, 0.5, 0.4705], ["C", 0.5, 0.8333, 0.4705], ["C", 0.5, 0.3333, 0.4705], ["C", 0.6667, 0.6667, 0.4705], ["C", 0.8333, 0.0, 0.4705], ["C", 0.6667, 0.1667, 0.4705], ["C", 0.8333, 0.5, 0.4705], ["C", 0.0, 0.8333, 0.4705], ["C", 0.0, 0.3333, 0.4705], ["Si", 0.1667, 0.6667, 0.4296], ["Si", 0.3333, 0.0, 0.4296], ["Si", 0.1667, 0.1667, 0.4296], ["Si", 0.3333, 0.5, 0.4296], ["Si", 0.5, 0.8333, 0.4296], ["Si", 0.5, 0.3333, 0.4296], ["Si", 0.6667, 0.6667, 0.4296], ["Si", 0.8333, 0.0, 0.4296], ["Si", 0.6667, 0.1667, 0.4296], ["Si", 0.8333, 0.5, 0.4296], ["Si", 0.0, 0.8333, 0.4296], ["Si", 0.0, 0.3333, 0.4296], ["C", 1.0, 0.5, 0.4161], ["C", 0.1667, 0.8333, 0.4161], ["C", 0.0, 0.0, 0.4161], ["C", 0.1667, 0.3333, 0.4161], ["C", 0.3333, 0.6667, 0.4161], ["C", 0.3333, 0.1667, 0.4161], ["C", 0.5, 0.5, 0.4161], ["C", 0.6667, 0.8333, 0.4161], ["C", 0.5, 1.0, 0.4161], ["C", 0.6667, 0.3333, 0.4161], ["C", 0.8333, 0.6667, 0.4161], ["C", 0.8333, 0.1667, 0.4161], ["Si", 1.0, 0.5, 0.3752], ["Si", 0.1667, 0.8333, 0.3752], ["Si", 0.0, 0.0, 0.3752], ["Si", 0.1667, 0.3333, 0.3752], ["Si", 0.3333, 0.6667, 0.3752], ["Si", 0.3333, 0.1667, 0.3752], ["Si", 0.5, 0.5, 0.3752], ["Si", 0.6667, 0.8333, 0.3752], ["Si", 0.5, 1.0, 0.3752], ["Si", 0.6667, 0.3333, 0.3752], ["Si", 0.8333, 0.6667, 0.3752], ["Si", 0.8333, 0.1667, 0.3752], ["C", 0.1667, 0.6667, 0.3615], ["C", 0.3333, 0.0, 0.3615], ["C", 0.1667, 0.1667, 0.3615], ["C", 0.3333, 0.5, 0.3615], ["C", 0.5, 0.8333, 0.3615], ["C", 0.5, 0.3333, 0.3615], ["C", 0.6667, 0.6667, 0.3615], ["C", 0.8333, 0.0, 0.3615], ["C", 0.6667, 0.1667, 0.3615], ["C", 0.8333, 0.5, 0.3615], ["C", 0.0, 0.8333, 0.3615], ["C", 0.0, 0.3333, 0.3615], ["H", 0.1667, 0.6667, 0.3383], ["H", 0.3333, 0.0, 0.3383], ["H", 0.1667, 0.1667, 0.3383], ["H", 0.3333, 0.5, 0.3383], ["H", 0.5, 0.8333, 0.3383], ["H", 0.5, 0.3333, 0.3383], ["H", 0.6667, 0.6667, 0.3383], ["H", 0.8333, 0.0, 0.3383], ["H", 0.6667, 0.1667, 0.3383], ["H", 0.8333, 0.5, 0.3383], ["H", 0.0, 0.8333, 0.3383], ["H", 0.0, 0.3333, 0.3383], ["Si", 0.0009, 0.4959, 0.999], ["Si", 0.1594, 0.8299, 0.0007], ["Si", 0.9929, 0.9952, 1.0], ["Si", 0.1694, 0.3279, 0.9998], ["Si", 0.3247, 0.6589, 0.9984], ["Si", 0.3356, 0.1659, 0.0003], ["Si", 0.5, 0.5003, 0.0011], ["Si", 0.6657, 0.8342, 0.0013], ["Si", 0.4975, 0.9978, 0.0009], ["Si", 0.6655, 0.3265, 0.0006], ["Si", 0.8255, 0.6593, 0.999], ["Si", 0.8317, 0.1614, 0.0003], ["C", 0.1637, 0.6646, 0.0134], ["C", 0.3299, 0.9975, 0.0135], ["C", 0.1654, 0.1597, 0.013], ["C", 0.3328, 0.4983, 0.0135], ["C", 0.4939, 0.8279, 0.0122], ["C", 0.5003, 0.3331, 0.0138], ["C", 0.6643, 0.6653, 0.0137], ["C", 0.8315, 0.9981, 0.0154], ["C", 0.6662, 0.1626, 0.0144], ["C", 0.8326, 0.4959, 0.0122], ["C", 0.9919, 0.8278, 0.0131], ["C", 0.0008, 0.3295, 0.0126], ["Si", 0.1662, 0.6661, 0.0542], ["Si", 0.3324, 0.9998, 0.0546], ["Si", 0.1664, 0.1649, 0.0543], ["Si", 0.3334, 0.5001, 0.0544], ["Si", 0.4983, 0.832, 0.0541], ["Si", 0.4998, 0.3333, 0.0547], ["Si", 0.6664, 0.6665, 0.0546], ["Si", 0.8332, 0.9999, 0.0552], ["Si", 0.6671, 0.1659, 0.0548], ["Si", 0.8336, 0.4994, 0.054], ["Si", 0.9977, 0.832, 0.0543], ["Si", 0.0002, 0.3325, 0.054], ["C", 0.1667, 0.5, 0.068], ["C", 0.3333, 0.8333, 0.068], ["C", 0.1667, 1.0, 0.068], ["C", 0.3333, 0.3333, 0.068], ["C", 0.5, 0.6667, 0.068], ["C", 0.5, 0.1667, 0.068], ["C", 0.6667, 0.5, 0.068], ["C", 0.8333, 0.8333, 0.068], ["C", 0.6667, 1.0, 0.068], ["C", 0.8333, 0.3333, 0.068], ["C", 0.0, 0.6667, 0.068], ["C", 0.0, 0.1667, 0.068], ["Si", 0.1667, 0.5, 0.109], ["Si", 0.3333, 0.8333, 0.109], ["Si", 0.1667, 1.0, 0.109], ["Si", 0.3333, 0.3333, 0.109], ["Si", 0.5, 0.6667, 0.109], ["Si", 0.5, 0.1667, 0.109], ["Si", 0.6667, 0.5, 0.109], ["Si", 0.8333, 0.8333, 0.109], ["Si", 0.6667, 1.0, 0.109], ["Si", 0.8333, 0.3333, 0.109], ["Si", 0.0, 0.6667, 0.109], ["Si", 0.0, 0.1667, 0.109], ["C", 0.1667, 0.6667, 0.1226], ["C", 0.3333, 0.0, 0.1226], ["C", 0.1667, 0.1667, 0.1226], ["C", 0.3333, 0.5, 0.1226], ["C", 0.5, 0.8333, 0.1226], ["C", 0.5, 0.3333, 0.1226], ["C", 0.6667, 0.6667, 0.1226], ["C", 0.8333, 0.0, 0.1226], ["C", 0.6667, 0.1667, 0.1226], ["C", 0.8333, 0.5, 0.1226], ["C", 0.0, 0.8333, 0.1226], ["C", 0.0, 0.3333, 0.1226], ["Si", 0.1667, 0.6667, 0.1635], ["Si", 0.3333, 0.0, 0.1635], ["Si", 0.1667, 0.1667, 0.1635], ["Si", 0.3333, 0.5, 0.1635], ["Si", 0.5, 0.8333, 0.1635], ["Si", 0.5, 0.3333, 0.1635], ["Si", 0.6667, 0.6667, 0.1635], ["Si", 0.8333, 0.0, 0.1635], ["Si", 0.6667, 0.1667, 0.1635], ["Si", 0.8333, 0.5, 0.1635], ["Si", 0.0, 0.8333, 0.1635], ["Si", 0.0, 0.3333, 0.1635], ["C", 1.0, 0.5, 0.177], ["C", 0.1667, 0.8333, 0.177], ["C", 0.0, 0.0, 0.177], ["C", 0.1667, 0.3333, 0.177], ["C", 0.3333, 0.6667, 0.177], ["C", 0.3333, 0.1667, 0.177], ["C", 0.5, 0.5, 0.177], ["C", 0.6667, 0.8333, 0.177], ["C", 0.5, 1.0, 0.177], ["C", 0.6667, 0.3333, 0.177], ["C", 0.8333, 0.6667, 0.177], ["C", 0.8333, 0.1667, 0.177], ["Si", 1.0, 0.5, 0.218], ["Si", 0.1667, 0.8333, 0.218], ["Si", 0.0, 0.0, 0.218], ["Si", 0.1667, 0.3333, 0.218], ["Si", 0.3333, 0.6667, 0.218], ["Si", 0.3333, 0.1667, 0.218], ["Si", 0.5, 0.5, 0.218], ["Si", 0.6667, 0.8333, 0.218], ["Si", 0.5, 1.0, 0.218], ["Si", 0.6667, 0.3333, 0.218], ["Si", 0.8333, 0.6667, 0.218], ["Si", 0.8333, 0.1667, 0.218], ["C", 0.1667, 0.6667, 0.2316], ["C", 0.3333, 0.0, 0.2316], ["C", 0.1667, 0.1667, 0.2316], ["C", 0.3333, 0.5, 0.2316], ["C", 0.5, 0.8333, 0.2316], ["C", 0.5, 0.3333, 0.2316], ["C", 0.6667, 0.6667, 0.2316], ["C", 0.8333, 0.0, 0.2316], ["C", 0.6667, 0.1667, 0.2316], ["C", 0.8333, 0.5, 0.2316], ["C", 0.0, 0.8333, 0.2316], ["C", 0.0, 0.3333, 0.2316], ["H", 0.1667, 0.6667, 0.2548], ["H", 0.3333, 0.0, 0.2548], ["H", 0.1667, 0.1667, 0.2548], ["H", 0.3333, 0.5, 0.2548], ["H", 0.5, 0.8333, 0.2548], ["H", 0.5, 0.3333, 0.2548], ["H", 0.6667, 0.6667, 0.2548], ["H", 0.8333, 0.0, 0.2548], ["H", 0.6667, 0.1667, 0.2548], ["H", 0.8333, 0.5, 0.2548], ["H", 0.0, 0.8333, 0.2548], ["H", 0.0, 0.3333, 0.2548], ["O", 0.84, 0.1455, 0.6286], ["O", 0.6967, 0.4745, 0.7593], ["O", 0.3574, 0.9686, 0.7484], ["Si", 0.3728, 0.7033, 0.6596], ["O", 0.7227, 0.3404, 0.8762], ["O", 0.8466, 0.3112, 0.8284], ["Si", 0.4831, 0.3299, 0.6392], ["Si", 0.5145, 0.1618, 0.9494], ["O", 0.8539, 0.1636, 0.7254], ["Si", 0.8417, 0.0035, 0.6421], ["O", 0.9886, 0.6789, 0.6761], ["O", 0.7922, 0.636, 0.9637], ["Si", 0.6576, 0.5759, 0.941], ["Si", 0.7551, 0.0438, 0.7008], ["O", 0.2974, 0.6332, 0.9632], ["O", 0.336, 0.0354, 0.8102], ["O", 0.1271, 0.1176, 0.8209], ["Si", 0.4351, 0.7623, 0.8743], ["O", 0.5624, 0.303, 0.7156], ["Si", 0.7349, 0.6287, 0.7453], ["O", 0.3481, 0.184, 0.6262], ["O", 0.4314, 0.0956, 0.6756], ["O", 0.3837, 0.7994, 0.845], ["Al", 0.3421, 0.3367, 0.9459], ["O", 0.0456, 0.7447, 0.8589], ["Si", 0.731, 0.8318, 0.8964], ["O", 0.4933, 0.0177, 0.966], ["O", 0.6827, 0.8531, 0.9663], ["O", 0.6955, 0.8618, 0.6287], ["O", 0.0277, 0.8381, 0.9139], ["O", 0.0755, 0.8453, 0.8065], ["Si", 0.1526, 0.5578, 0.9414], ["O", 0.4227, 0.5899, 0.6674], ["Si", 0.5974, 0.31, 0.7501], ["O", 0.4621, 0.2314, 0.7708], ["O", 0.1163, 0.857, 0.7204], ["O", 0.3425, 0.5895, 0.8815], ["O", 0.4764, 0.8644, 0.6709], ["O", 0.6404, 0.8939, 0.7165], ["O", 0.0229, 0.5717, 0.8125], ["O", 0.6003, 0.6351, 0.7303], ["O", 0.52, 0.0296, 0.6286], ["O", 0.1433, 0.8147, 0.6283], ["O", 0.6489, 0.3011, 0.9656], ["O", 0.5736, 0.5561, 0.8098], ["Si", 0.1516, 0.8306, 0.9317], ["Si", 0.9847, 0.4016, 0.8077], ["Si", 0.1761, 0.0176, 0.8021], ["O", 0.2765, 0.1324, 0.7161], ["O", 0.829, 0.6662, 0.8251], ["O", 0.8269, 0.1383, 0.9649], ["Si", 0.1841, 0.2833, 0.8336], ["O", 0.8031, 0.9774, 0.9171], ["Al", 0.2802, 0.4113, 0.6666], ["O", 0.3727, 0.1917, 0.9624], ["O", 0.9995, 0.5293, 0.6289], ["O", 0.1535, 0.3085, 0.8676], ["O", 0.3562, 0.3489, 0.8315], ["O", 0.1392, 0.4398, 0.9182], ["O", 0.3388, 0.6961, 0.6258], ["O", 0.0752, 0.5852, 0.7217], ["Si", 0.532, 0.7427, 0.7333], ["Si", 0.6833, 0.4564, 0.8883], ["O", 0.1931, 0.3487, 0.6325], ["O", 0.4135, 0.3258, 0.6725], ["Si", 0.8227, 0.9938, 0.9514], ["O", 0.4346, 0.8676, 0.9004], ["O", 0.4994, 0.4783, 0.6265], ["O", 0.5822, 0.4829, 0.8659], ["O", 0.7799, 0.0545, 0.7773], ["Al", 0.453, 0.0645, 0.7787], ["O", 0.3573, 0.027, 0.868], ["Si", 0.7248, 0.7058, 0.8056], ["O", 0.858, 0.6554, 0.7226], ["Si", 0.4114, 0.007, 0.8984], ["O", 0.3331, 0.3651, 0.9105], ["O", 0.666, 0.698, 0.9201], ["O", 0.5275, 0.9754, 0.7993], ["O", 0.9676, 0.9948, 0.9647], ["O", 0.0144, 0.4933, 0.9638], ["O", 0.6093, 0.0953, 0.8485], ["Si", 0.0001, 0.6732, 0.6422], ["O", 0.1143, 0.3674, 0.8159], ["O", 0.8485, 0.0098, 0.677], ["O", 0.5409, 0.1524, 0.9158], ["O", 0.7887, 0.7378, 0.7728], ["O", 0.6333, 0.3335, 0.6297], ["Si", 0.2281, 0.996, 0.7388], ["O", 0.6788, 0.1151, 0.6813], ["Si", 0.9477, 0.757, 0.8842], ["Si", 0.2424, 0.4254, 0.8931], ["O", 0.6145, 0.4335, 0.9215], ["O", 0.3617, 0.6604, 0.7247], ["O", 0.2226, 0.6546, 0.6765], ["O", 0.1527, 0.6855, 0.9228], ["O", 0.6706, 0.2067, 0.7563], ["O", 0.6053, 0.8071, 0.8749], ["Si", 0.0143, 0.692, 0.7106], ["O", 0.6017, 0.3247, 0.8261], ["O", 0.1383, 0.8308, 0.9664], ["O", 0.2945, 0.9787, 0.9242], ["O", 0.163, 0.0357, 0.7674], ["O", 0.5058, 0.4985, 0.9634], ["Si", 0.2076, 0.5689, 0.7068], ["O", 0.6972, 0.8401, 0.8134], ["O", 0.1817, 0.4106, 0.6974], ["O", 0.9814, 0.0006, 0.6283], ["O", 0.5436, 0.7889, 0.7669], ["O", 0.9404, 0.3428, 0.7742], ["O", 0.1995, 0.3239, 0.9658], ["Al", 0.43, 0.9791, 0.8369], ["Si", 0.5283, 0.0291, 0.6634], ["Si", 0.4188, 0.2087, 0.6967], ["O", 0.857, 0.8367, 0.8762], ["Si", 0.9961, 0.7002, 0.825], ["O", 0.8376, 0.5959, 0.8949], ["Si", 0.6945, 0.2644, 0.8444], ["Si", 0.5292, 0.4254, 0.8326], ["O", 0.8569, 0.6709, 0.6281], ["Si", 0.6363, 0.9141, 0.7902], ["Si", 0.8193, 0.1959, 0.758]]}, "definitions": "The barrier for holes is the channel's valence edge less the insulator's, and that for electrons is the insulator's conduction edge less the channel's. By our own rule, the glass's valence edge passes over one filled level for every 20 anions, which in oxides usually puts it 0.2 to 0.7 eV under the highest, and with nitrogen can put it further. Its conduction edge passes over up to as many empty levels that are spread over fewer than ten atoms.", "run_times": ["r²SCAN and HSE06 on the channel's crystal (8 atoms): 8 s on 16 vCPUs (Intel Xeon).", "melt, quench and vibrations of the glass with PET-MAD, 6 runs (118 atoms): 2,426 to 2,746 s each on 4 vCPUs (AMD EPYC).", "r²SCAN relaxation of the glass in the DFT code, 6 runs (118 atoms): 82 to 181 s each on 16 vCPUs (AMD EPYC, Intel Xeon).", "levels of the glass in the DFT code, once with HSE06 and twice with dielectric-dependent PBE0, 6 runs (118 atoms): 219 to 574 s each on 16 vCPUs (AMD EPYC, Intel Xeon).", "melt and quench of the insulator on the channel with PET-MAD, 10 runs (289 atoms): 1,073 to 1,762 s each on 16 vCPUs (AMD EPYC).", "r²SCAN relaxation of the stack in the DFT code, 10 runs (385 atoms): 147 to 280 s each on 16 vCPUs (AMD EPYC)."]}